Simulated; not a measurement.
{"formula": "Pb2MgReO6", "space_group": "Fm-3m", "property": "electric field gradients and quadrupole couplings", "method": {"name": "r²SCAN", "program": "dft", "known_error": "In our tests on 74 crystals, none a known magnet or with a U, 83 quadrupole couplings lay typically 10% from the measured ones, but small ones can be far off, and in four salts with nearly degenerate d orbitals Fe's Mössbauer splittings were mostly 1.6 to 3 times too large."}, "notes": ["The gradients are for atoms at rest. Vzz is the tensor's principal value of largest size. A coupling is the size of eQVzz/h, for the isotope's tabulated quadrupole moment Q (Stone, IAEA, INDC(NDS)-0833, 2021).", "Spin–orbit coupling is left out, which can move the gradients at and beside Pb and Re. In our tests it moved some heavy elements' by next to nothing, and Bi's in Bi₂Se₃ by over half.", "The gradients are those of the magnetic state, whose order, uneven filling of the orbitals or slight distortion can give a site a gradient or an asymmetry that the structure's symmetry forbids. Where it makes a site's atoms differ, the largest is given. An NQR line leaves out the hyperfine field of that order, which would split it.", "The remaining notes are on the crystal's structure and ground state.", "Without a U, r²SCAN can turn an insulating oxide or halide with moments into a metal.", "The magnetic orders were compared without spin–orbit coupling, which is strong on Re, and can change which is lowest.", "r²SCAN can give a metal moments that are too large, or that the real one lacks, and can choose the wrong order."], "caution": "The crystal's structure or ground state is in some doubt; see the notes after the results.", "structure": {"cell": {"a": 7.947}, "sites": [["Pb", "8c", 0.25, 0.25, 0.25], ["Mg", "4a", 0, 0, 0], ["Re", "4b", 0.5, 0.5, 0.5], ["O", "24e", 0.2596, 0, 0]], "relaxed_in": "r²SCAN", "starting_structure": "a calculated one from the Materials Cloud three-dimensional crystals database, as copied in the data set Massive Atomic Diversity"}, "values": {"sites": {"Pb": {"Vzz_1e21_V_per_m2": 0.0}, "Mg": {"Vzz_1e21_V_per_m2": 0.0}, "Re": {"Vzz_1e21_V_per_m2": 0.0}, "O": {"Vzz_1e21_V_per_m2": 0.89, "asymmetry": 0.0, "Vzz_axis": "along ⟨100⟩ (along its bonds to Mg and Re)", "isotope": "17O", "quadrupole_coupling_size_MHz": 0.548, "highest_NQR_line_MHz": 0.164}}}, "ground_state": {"method": "r²SCAN", "program": "dft", "energy_above_hull_meV_per_atom": 18, "magnetic_order": "ferromagnetic"}, "notes_on_the_results": {"notes": ["Among the atoms of O, Vzz lies along 3 different directions.", "By Löwdin's projections, O's p orbital along the axis of Vzz holds 1.67 electrons, and the two across it 1.67 each on average. These counts move charge from anions to cations, so they compare only between sites with like neighbours, and to about 0.03 electron. In our tests an imbalance of under 0.2 electron followed the gradient poorly.", "The remaining notes are on the crystal's structure and ground state.", "The Re ions lie on a symmetry axis and, by a rough count from the net moment, may have their d level partly filled. Uniform strains that split it led to no clearly lower state, but no run started from a Jahn–Teller distortion that alternates from ion to ion. So r²SCAN could have missed a gap that needs such a distortion, or an order of the orbitals or charges."]}, "run_times": {"this_property": ["r²SCAN single point with electric field gradients, 2 runs (10 atoms, spin-polarised): 15 s (12×12×12 k-mesh) and 28 s (15×15×15 k-mesh) on 16 vCPUs (AMD EPYC).", "r²SCAN single point (10 atoms, 1,024 k-points, spin-polarised): 34 s on 4 vCPUs (AMD EPYC).", "Together these used 14 vCPU-minutes."]}}